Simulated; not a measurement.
{"material": "amorphous Ta₁₀Te₉₀ oxide", "family": "optical oxide films and glasses", "design": {"base": "Te", "second": "Ta", "second_percent": 10, "third": null, "third_percent": 0, "fourth": null, "fourth_percent": 0}, "nominal_atomic_percent": {"O": 67.21, "Ta": 3.28, "Te": 29.51}, "method": "One cell of this glass, which learned potentials quenched from the melt and DFT then relaxed. One cell's values scatter about the glass's. Springs kept the hot anions from pairing. So fast a quench leaves more disorder than a real glass has, and the composition may really crystallise or unmix. VASP then calculated the cells in r²SCAN+rVV10 at one k-point, without spin. A cell counts as relaxed if no force is over 0.15 eV/Å. A learned potential proposes how the ions follow a strain or a field, and directions in which it slides are pinned. That can leave one cell's modulus a fifth too high. The moduli are Voigt's averages, an upper bound. Neighbours are counted within 1.32 times the cation's usual distance to its three nearest anions, and their means are over the cations. The mean bond length averages each kind of bond's median. The formation energy is from the elements' crystals and molecules, whose runs had their own cutoff and k-meshes, with no correction. The electrons' responses are plain r²SCAN's. The spectrum is of independent electrons on a finer mesh, with the empty bands raised by HSE06's shift. Tauc's line is fitted where α is 30,000 to 200,000 per cm, and no gap is given where it ends well below the cells' lowest transitions. The index is at 633 nm, from ε∞ in a finite field, with that spectrum's dispersion.", "check_against_measurements": {"summary": "Against measurements on dense films and bulk glasses of oxides and oxynitrides, this method's mean error, and its root-mean-square error in a change, were: density 1% low and 5% (45 cases); Young's modulus 18% low and 21% (29 cases); index 1% high and 3% (34 cases); dielectric constant κ 3% low and 37% (76 cases); Tauc gap 13% low and 23% (31 cases, and 1 with no value). Over amorphous materials of all sorts, they were 1% high and 2% for 50 bond lengths, and 1% high and 13% for 53 coordination numbers. No formation energy or thermal conductivity was compared.", "properties": {"density": {"bar": "met", "least_change_taken_as_resolved": "12%"}, "Young's modulus": {"bar": "missed, with an error in a change of 21% (23% among films), against a bar of 11% and 64% for predicting no change", "least_change_taken_as_resolved": "26%"}, "refractive index": {"bar": "missed, with an error in a change of 4.1% among films, against a bar of 3.5% and 19% for predicting no change", "least_change_taken_as_resolved": "7%"}, "dielectric constant κ": {"bar": "missed, with an error in a change of 37% (45% among films), against a bar of 15% and 90% for predicting no change", "least_change_taken_as_resolved": "57%"}, "Tauc gap": {"bar": "missed, with an error in a change of 23%, against a bar of 9% and 39% for predicting no change", "least_change_taken_as_resolved": "26%"}, "mean bond length": {"bar": "missed, with an error in a change of 2.7% among films, against a bar of 2% and 22% for predicting no change", "least_change_taken_as_resolved": "4%"}, "mean coordination number": {"bar": "missed, with an error in a change of 13% (15% among films), against a bar of 10% and 69% for predicting no change", "least_change_taken_as_resolved": "17%"}}}, "atoms_in_the_cell": {"O": 68, "Ta": 4, "Te": 29}, "density_g_per_cm3": 5.827, "youngs_modulus_gpa": 51.498, "mean_coordination": 4.182, "mean_bond_length_angstrom": 1.956, "formation_energy_ev_per_atom": -1.366, "bulk_modulus_gpa": 33.066, "shear_modulus_gpa": 20.758, "failures": [], "structure_from_the_learned_potential": {"cubic_cell_side_angstrom": 11.471, "positions_angstrom": {"O": [[5.573, 11.006, 3.293], [5.207, 3.263, 9.48], [6.674, 5.458, 8.596], [1.03, 8.117, 4.098], [6.745, 9.866, 0.052], [7.934, 2.564, 8.471], [6.441, 7.108, 1.965], [2.399, 6.194, 7.129], [9.002, 3.168, 1.964], [1.442, 3.547, 7.771], [3.194, 9.889, 9.801], [9.479, 2.396, 6.349], [4.757, 9.148, 6.257], [3.994, 3.764, 6.495], [3.164, 3.954, 2.696], [7.909, 8.737, 5.824], [4.642, 0.639, 10.056], [8.522, 10.172, 9.425], [8.094, 11.078, 6.938], [2.389, 1.664, 4.267], [0.968, 3.668, 5.215], [7.919, 0.529, 1.634], [9.219, 4.776, 7.629], [0.366, 10.234, 8.574], [10.712, 1.587, 4.136], [9.984, 10.08, 0.735], [4.132, 7.287, 0.277], [8.461, 0.195, 4.5], [2.719, 6.67, 2.271], [7.308, 0.932, 10.424], [0.753, 3.233, 11.322], [6.024, 9.864, 8.793], [7.448, 9.323, 3.429], [9.709, 0.874, 8.586], [3.83, 11.354, 7.543], [10.708, 1.214, 1.017], [3.339, 2.532, 0.354], [0.789, 5.5, 9.371], [6.894, 4.471, 2.986], [0.17, 3.456, 2.463], [3.937, 1.154, 2.404], [2.413, 8.995, 7.351], [11.094, 7.573, 1.788], [8.61, 7.463, 8.06], [10.223, 5.093, 0.798], [9.599, 3.005, 10.503], [4.942, 8.067, 3.842], [8.907, 6.547, 3.081], [2.03, 1.254, 9.792], [1.091, 10.525, 11.275], [2.723, 5.112, 11.455], [9.938, 7.076, 5.605], [6.806, 4.064, 6.062], [8.78, 7.276, 0.218], [0.041, 7.59, 7.603], [6.388, 2.531, 1.061], [10.826, 8.687, 10.265], [5.333, 2.348, 4.438], [5.81, 5.313, 11.196], [5.038, 6.212, 6.363], [0.601, 10.746, 2.644], [11.467, 5.667, 3.964], [6.119, 1.075, 7.736], [2.851, 9.961, 4.449], [4.384, 7.616, 8.614], [10.303, 9.255, 4.075], [3.36, 9.53, 1.72], [0.458, 1.182, 6.629]], "Ta": [[4.183, 9.567, 8.087], [10.588, 7.305, 3.694], [7.798, 0.496, 8.577], [10.481, 3.163, 0.652]], "Te": [[5.147, 4.277, 5.108], [6.743, 4.108, 10.12], [6.379, 0.484, 0.512], [4.262, 0.681, 4.24], [7.723, 5.689, 6.966], [4.054, 5.516, 1.305], [2.845, 11.445, 10.947], [5.847, 9.069, 2.437], [9.582, 8.504, 6.816], [10.845, 3.781, 4.116], [10.842, 10.618, 10.403], [4.438, 1.563, 8.399], [7.187, 10.408, 5.188], [7.818, 5.881, 1.662], [1.9, 2.325, 6.288], [3.514, 8.275, 5.098], [4.133, 5.841, 7.98], [1.171, 8.539, 8.811], [2.389, 3.42, 10.426], [0.712, 9.977, 4.376], [10.048, 11.298, 2.159], [10.632, 6.871, 0.074], [2.362, 2.336, 2.219], [2.518, 8.109, 0.95], [9.806, 2.849, 8.389], [7.229, 8.896, 9.974], [0.658, 5.391, 7.543], [7.358, 2.598, 2.721], [10.111, 0.723, 5.735]]}}, "structure_relaxed_by_dft": {"cubic_cell_side_angstrom": 11.625, "positions_angstrom": {"O": [[5.64, 11.176, 3.356], [5.286, 3.249, 9.655], [6.718, 5.483, 8.699], [1.021, 8.239, 4.073], [6.78, 10.029, 11.623], [8.054, 2.627, 8.617], [6.579, 7.273, 2.005], [2.375, 6.26, 7.171], [9.131, 3.207, 1.945], [1.506, 3.651, 7.822], [3.221, 10.018, 9.903], [9.575, 2.417, 6.467], [4.717, 9.265, 6.324], [4.021, 3.747, 6.502], [3.289, 3.986, 2.7], [7.982, 8.928, 6.033], [4.69, 0.61, 10.213], [8.532, 10.335, 9.521], [8.241, 11.313, 7.063], [2.494, 1.779, 4.326], [0.997, 3.735, 5.257], [8.066, 0.455, 1.611], [9.251, 4.808, 7.671], [0.305, 10.291, 8.729], [10.822, 1.652, 4.205], [10.185, 10.264, 0.79], [4.187, 7.33, 0.212], [8.595, 0.187, 4.608], [2.836, 6.726, 2.24], [7.402, 0.968, 10.569], [0.788, 3.288, 11.515], [5.997, 9.82, 8.918], [7.528, 9.473, 3.616], [9.871, 0.973, 8.738], [3.974, 11.468, 7.678], [10.866, 1.271, 1.026], [3.357, 2.493, 0.376], [0.808, 5.613, 9.458], [7.031, 4.517, 3.039], [0.173, 3.524, 2.498], [3.986, 1.164, 2.459], [2.372, 9.128, 7.474], [11.248, 7.65, 1.809], [8.747, 7.479, 8.127], [10.385, 5.175, 0.818], [9.797, 3.113, 10.636], [5.004, 8.256, 3.885], [9.045, 6.647, 3.109], [2.09, 1.221, 9.94], [1.114, 10.641, 11.395], [2.83, 5.1, 11.599], [10.032, 7.205, 5.635], [6.83, 4.095, 6.181], [8.921, 7.368, 0.309], [0.028, 7.671, 7.687], [6.545, 2.543, 1.092], [10.907, 8.785, 10.473], [5.447, 2.352, 4.483], [5.86, 5.361, 11.313], [5.027, 6.218, 6.423], [0.573, 10.921, 2.7], [11.599, 5.764, 4.023], [6.244, 1.034, 7.955], [2.842, 10.087, 4.482], [4.327, 7.655, 8.649], [10.441, 9.357, 4.107], [3.49, 9.575, 1.723], [0.432, 1.309, 6.671]], "Ta": [[4.176, 9.64, 8.183], [10.721, 7.418, 3.73], [7.975, 0.552, 8.728], [10.634, 3.245, 0.653]], "Te": [[5.208, 4.295, 5.18], [6.794, 4.163, 10.24], [6.525, 0.517, 0.527], [4.342, 0.733, 4.29], [7.745, 5.729, 7.075], [4.169, 5.592, 1.236], [2.891, 11.552, 11.067], [5.974, 9.289, 2.563], [9.688, 8.564, 6.917], [11.041, 3.876, 4.152], [11.013, 10.695, 10.571], [4.545, 1.513, 8.554], [7.329, 10.601, 5.352], [7.934, 6.049, 1.683], [1.921, 2.406, 6.358], [3.543, 8.427, 5.094], [4.09, 5.894, 8.023], [1.152, 8.615, 8.89], [2.427, 3.396, 10.629], [0.681, 10.085, 4.392], [10.194, 11.529, 2.159], [10.766, 6.968, 0.109], [2.444, 2.388, 2.304], [2.618, 8.176, 0.96], [9.911, 2.93, 8.463], [7.281, 9.053, 10.113], [0.652, 5.453, 7.645], [7.499, 2.698, 2.749], [10.271, 0.79, 5.804]]}}, "run_times": ["melt and quench on the learned potential PET-MAD-S 1.6 (with VASP's single points, to correct its pressure), 6 runs (97 to 101 atoms): 5,654 to 10,094 s each on 4 vCPUs (AMD EPYC).", "r²SCAN+rVV10 relaxation in VASP, 6 runs (97 to 101 atoms): 567 to 1,768 s each on 16 vCPUs (AMD EPYC).", "r²SCAN response to a field in VASP, 3 runs (97 to 101 atoms): 1,689 to 1,845 s each on 16 vCPUs (AMD EPYC, Intel Xeon).", "r²SCAN+rVV10 force constants in VASP, 3 runs (97 to 101 atoms): 806 to 1,079 s each on 16 vCPUs (AMD EPYC).", "r²SCAN+rVV10 elastic constants in VASP, 5 runs (97 to 101 atoms): 769 to 1,784 s each on 16 vCPUs (AMD EPYC).", "HSE06 levels in VASP, 3 runs (97 to 101 atoms): 194 to 310 s each on 16 vCPUs (AMD EPYC).", "r²SCAN optical spectrum in VASP, 3 runs (97 to 101 atoms): 593 to 973 s each on 16 vCPUs (AMD EPYC)."]}